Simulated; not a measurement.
{"formula": "SrRhIrP2", "space_group": "I-4m2", "property": "Bader charges", "method": {"name": "r²SCAN, with Bader's analysis of the density", "program": "our DFT code", "known_error": "In our tests on over 100 crystals, our DFT code's and VASP's mean charges of an element differed by 0.01 e in the median, and by about 0.3 e at most, in perchlorates, where our DFT code's match a calculation with all the electrons."}, "notes": ["A Bader charge is not an oxidation state: in a salt it's usually smaller, and in an alloy it also counts how the atoms share the space.", "Our own script averages the atoms' charges, and gives any maximum of the density on a bond between two like atoms of a non-metal or metalloid to those atoms.", "Electrons between the atoms, as in an electride, count as an atom's unless the density has a maximum there.", "The values leave out spin–orbit coupling."], "values": {"mean_charges_e": {"Sr": 1.43, "Rh": -0.17, "Ir": -0.46, "P": -0.4}, "mean_basin_volumes_Å3": {"Sr": 18.7, "Rh": 16.4, "Ir": 19.3, "P": 19.2}}, "structure": {"cell": {"a": 3.928, "c": 12.031}, "sites": [["Sr", "2a", 0, 0, 0], ["Rh", "2c", 0, 0.5, 0.25], ["Ir", "2d", 0, 0.5, 0.75], ["P", "4e", 0, 0, 0.3576]], "relaxed_in": "r²SCAN", "starting_structure": "a calculated one from the Alexandria database"}, "ground_state": {"method": "r²SCAN", "program": "our DFT code", "energy_above_hull_meV_per_atom": 71, "magnetic_order": "none"}, "run_times": {"this_property": ["Our DFT code, r²SCAN single point with Bader charges (5 atoms, 972 k-points): 21 s on 4 vCPUs (Intel Xeon)."]}}